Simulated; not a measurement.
{"formula": "LaGa2Al", "space_group": "Ama2", "property": "optical response and colour of a metal", "method": {"name": "r²SCAN", "program": "dft", "known_error": "In our tests on 21 metals, its reflectance near 633 nm missed the measured one by 4 percentage points in the median, but by 19 to 28 in copper, TiN and AuAl₂, and in an earlier test by 38 in VN."}, "notes": ["The spectrum is that of independent particles, without local fields or spin–orbit coupling. The free electrons' damping isn't calculated, but taken as 0.1 eV. The transitions between bands are smeared by 0.1 eV, and their lifetimes, which would smooth peaks and dips, are left out.", "A reflectance is a flat surface's at normal incidence, and the colour is that of its mirror reflection in daylight. They and ε are means over polarisations. The film is free-standing and has that mean ε, and the sunlight is AM1.5G. The sphere is far smaller than the wavelength, and a value for a range is a mean over photon energy.", "r²SCAN misplaces the f levels of La, so the transitions from or to them are unreliable.", "The lowest plasmon is taken as the first energy at which ε₁ rises through zero with an ε₂ under 2, or under 5 if that zero is sharp. The strongest peak of energy loss can lie far higher. Over 8 eV ε₁ often grazes zero, so the plasmon can be many eV wide, and another zero could have counted. Its energy hasn't been tested against measurement."], "values": {"unscreened_plasma_energy_of_free_electrons_eV": 3.64, "least_unscreened_plasma_energy_over_polarisations_eV": 2.76, "polarisation_of_plasmon_and_onset": "along a", "lowest_plasmon_eV": 13.21, "interband_onset_eV": null, "reflectance_percent": {"450 nm": 60, "550 nm": 62, "633 nm": 67, "650 nm": 66}, "permittivity_at_633_nm": {"ε1": -11, "ε2": 29}, "interband_ε2": {"0.5 eV": 40, "0.75 eV": 39, "1 eV": 39, "1.25 eV": 42, "1.5 eV": 44, "2 eV": 27, "3 eV": 13, "5 eV": 10}, "plasmonic_quality_−ε1/ε2_at_633_nm": 0.36, "colour_CIELAB": {"L*": 83, "a*": 2, "b*": 3, "C*": 4}, "sunlight_absorbed_by_an_opaque_piece_percent": 37, "daylight_through_a_10_nm_film_percent": 19, "width_of_hyperbolic_range_eV": 0.0, "absorption_of_a_small_sphere_in_water_um2_per_um3": {"400 to 700 nm": 14, "700 to 1350 nm": 3.2}, "mean_interband_ε2_from_800_to_2500_nm": 40}, "structure": {"cell": {"a": 4.523, "b": 11.584, "c": 6.679}, "sites": [["La", "4b", 0.25, 0.1668, 0], ["Ga", "4b", 0.25, 0.1395, 0.4995], ["Ga", "4b", 0.25, 0.4327, 0.208], ["Al", "4b", 0.25, 0.4336, 0.8019]], "relaxed_in": "r²SCAN", "starting_structure": "a calculated one from the Open Quantum Materials Database"}, "ground_state": {"method": "r²SCAN", "program": "dft", "energy_above_hull_meV_per_atom": 68, "magnetic_order": "none"}, "notes_on_the_results": {"notes": ["The free electrons' plasma energy is 3.64 eV (4.9 along a, 2.8 along b and 2.8 along c). The plasmon is given for light polarised along a, where the crystal conducts best. That polarisation's ε₁ first rises through zero at 1.01 eV, but with an ε₂ of 43 that is too damped to count as a plasmon. The lowest zero that is sharp, or has little loss, is the plasmon at 13.21 eV.", "For light polarised along a, the ε₂ of the transitions between bands is already over 1 at 0.3 eV, the lowest energy that is looked at, so no onset is given. A clear window, in which it stays under 1 just above the plasmon, is looked for only where the plasmon lies under 5 eV.", "At 633 nm, by axis, ε is −21 + 30i along a, −6.1 + 28i along b and −4.8 + 29i along c. Depending on the polarisation, it reflects 74% along a, 63% along b and 63% along c, a contrast of 11 points.", "The absorption of a small sphere of it in water has no strong, clear peak between 0.5 and 5 eV, but rises to 53 μm² per μm³ by 5 eV. The sphere's plasmon needs ε₁ near −3.5 and a small ε₂.", "From 0.43 eV to 1.00 eV, ε₁ is negative for one polarisation and positive for another, and that is the widest of several such stretches. But to count as hyperbolic it has to be larger in size than ε₂ in both, and no such range is 0.05 eV wide. Within that stretch it comes nearest at 0.72 eV, where ε is −29 + 47i along a, 24 + 41i along b and 22 + 36i along c.", "The remaining notes are on the crystal's structure and ground state.", "The crystal lies 68 meV per atom above another structure of this formula, one built by analogy with a form of LaZn₂Al, in space group C2/m."]}, "run_times": {"this_property": ["r²SCAN single point with independent-particle optics (8 atoms, 360 k-points, 180-point k-mesh for the optics, 115 bands, k·p interpolation between the k-points): 1.9 min on 4 vCPUs (Intel Xeon)."]}}